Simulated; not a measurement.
{"formula": "TmAgPb", "space_group": "P-62m", "property": "plasma frequency and Fermi velocity", "method": {"name": "r²SCAN", "program": "Our DFT code and BoltzTraP2 26.3.1", "known_error": "In our tests on 28 metals, its plasma frequencies missed the measured ones by 13% in the median and were mostly too high, most of all in the magnets Fe and FeSn, at 1.7 and 2.6 times the measured."}, "notes": ["BoltzTraP2 interpolated the bands from 96 irreducible k-points. The sums over the Fermi surface are at 300 K, without spin–orbit coupling. The plasma frequency is Drude's, unscreened. All electrons are taken to have one mean free path λ, which isn't calculated. Correlations that make electrons heavier are left out.", "The remaining notes are on the crystal's structure and ground state.", "A real form can lie above another if it is made at high pressure or temperature. DFT can also misrank two forms, as r²SCAN puts rutile above anatase, and hcp Co above bcc.", "Tm is calculated as trivalent, with its 4f electrons held in the core, so their moment and levels are left out. Its PAW file is pslibrary's, regenerated with an added f projector that was set by agreement with VASP.", "The ground state's values with spin–orbit coupling are our DFT code's without it, plus the changes that VASP finds in r²SCAN, since our DFT code can't add it with our PAW files that hold 4f electrons in the core."], "caution": "Some of these results are doubtful; see the notes after them.", "values": {"plasma_frequency_eV": 1.49, "rms_fermi_velocity_1e5_m_per_s": 4.09, "resistivity_times_mean_free_path_1e-16_ohm_m2": 94.3, "lowest_plasma_frequency_eV": 1.24, "highest_plasma_frequency_eV": 1.89, "resistivity_times_mean_free_path_along_best_axis_1e-16_ohm_m2": 61.6, "resistivity_times_mean_free_path_along_worst_axis_1e-16_ohm_m2": 128}, "structure": {"cell": {"a": 7.436, "c": 4.475}, "sites": [["Tm", "3f", 0.4275, 0, 0], ["Ag", "3g", 0.7527, 0, 0.5], ["Pb", "1a", 0, 0, 0], ["Pb", "2d", "1/3", "2/3", 0.5]], "relaxed_in": "r²SCAN", "starting_structure": "a calculated one from the Materials Project"}, "ground_state": {"method": "r²SCAN", "program": "our DFT code", "energy_above_hull_meV_per_atom": 22, "magnetic_order_without_4f_moments": "none"}, "notes_on_the_results": {"notes": ["The plasma frequency is 1.24 eV in the ab plane and 1.89 along c, with a root mean square of 1.49. On their own k-mesh, these sums have 0.12 states per eV and atom at the Fermi level.", "The resistivity times λ is 128 × 10⁻¹⁶ Ω m² in the ab plane and 61.6 along c, with a harmonic mean of 94.3.", "In this method it has few carriers, whose number rests on a slight overlap of the bands, so these figures are only rough.", "The remaining notes are on the crystal's structure and ground state.", "The crystal lies 22 meV per atom above another structure of this formula, one built by analogy with a form of HoAgPb, in space group P6_3mc."]}, "run_times": {"this_property": ["Our DFT code, r²SCAN single point with band energies, 2 runs (9 atoms, 243 k-points): 33 s (bands at 48 k-points) and 46 s (bands at 96 k-points) on 4 vCPUs (AMD EPYC).", "Our DFT code, r²SCAN single point with band energies (9 atoms, 243 k-points, bands at 320 k-points): 23 s on 16 vCPUs (AMD EPYC).", "BoltzTraP2, band interpolation and Boltzmann transport, 2 runs (9 atoms): 3 s (5 bands, 48 irreducible k-points) and 3 s (6 bands, 96 irreducible k-points) on 4 vCPUs (AMD EPYC).", "Together these used 12 vCPU-minutes."]}}